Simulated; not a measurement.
{"formula": "Ca2MgZn16", "space_group": "R3m", "property": "optical response and colour of a metal", "method": {"name": "r²SCAN", "program": "dft", "known_error": "In our tests on 21 metals, its reflectance near 633 nm missed the measured one by 4 percentage points in the median, but by 19 to 28 in copper, TiN and AuAl₂, and in an earlier test by 38 in VN."}, "notes": ["The spectrum is that of independent particles, without local fields or spin–orbit coupling. The free electrons' damping isn't calculated, but taken as 0.1 eV. The transitions between bands are smeared by 0.1 eV, and their lifetimes, which would smooth peaks and dips, are left out.", "A reflectance is a flat surface's at normal incidence, and the colour is that of its mirror reflection in daylight. They and ε are means over polarisations. The film is free-standing and has that mean ε, and the sunlight is AM1.5G. The sphere is far smaller than the wavelength, and a value for a range is a mean over photon energy.", "The lowest plasmon is taken as the first energy at which ε₁ rises through zero with an ε₂ under 2, or under 5 if that zero is sharp. The strongest peak of energy loss can lie far higher. Over 8 eV ε₁ often grazes zero, so the plasmon can be many eV wide, and another zero could have counted. Its energy hasn't been tested against measurement."], "values": {"unscreened_plasma_energy_of_free_electrons_eV": 4.88, "least_unscreened_plasma_energy_over_polarisations_eV": 4.76, "polarisation_of_plasmon_and_onset": "none, as they are those of the mean ε", "lowest_plasmon_eV": 11.8, "interband_onset_eV": null, "reflectance_percent": {"450 nm": 73, "550 nm": 70, "633 nm": 68, "650 nm": 68}, "permittivity_at_633_nm": {"ε1": -12, "ε2": 31}, "interband_ε2": {"0.5 eV": 159, "0.75 eV": 73, "1 eV": 37, "1.25 eV": 27, "1.5 eV": 31, "2 eV": 30, "3 eV": 13, "5 eV": 3.5}, "plasmonic_quality_−ε1/ε2_at_633_nm": 0.39, "colour_CIELAB": {"L*": 87, "a*": -1, "b*": -2, "C*": 3}, "sunlight_absorbed_by_an_opaque_piece_percent": 27, "daylight_through_a_10_nm_film_percent": 13, "width_of_hyperbolic_range_eV": 0.0, "absorption_of_a_small_sphere_in_water_um2_per_um3": {"400 to 700 nm": 9.4, "700 to 1350 nm": 3.7}, "mean_interband_ε2_from_800_to_2500_nm": 55}, "structure": {"cell": {"a": 9.004, "c": 13.073}, "sites": [["Ca", "3a", 0, 0, 0], ["Ca", "3a", 0, 0, 0.3157], ["Mg", "3a", 0, 0, 0.5645], ["Zn", "3a", 0, 0, 0.7709], ["Zn", "9b", 0.1632, 0.8368, 0.1442], ["Zn", "9b", 0.1686, 0.8314, 0.4912], ["Zn", "9b", 0.17, 0.83, 0.8369], ["Zn", "18c", 0, 0.2975, 0.6579]], "relaxed_in": "r²SCAN", "starting_structure": "a calculated one from the Alexandria database"}, "ground_state": {"method": "r²SCAN", "program": "dft", "energy_above_hull_meV_per_atom": 18, "magnetic_order": "none"}, "notes_on_the_results": {"notes": ["The free electrons' plasma energy is 4.88 eV (4.9 across c and 4.8 along c). With the transitions between bands, the lowest plasmon lies at 11.80 eV, where the mean ε₁ rises through zero and ε₂, with the free electrons' part, is 0.64.", "The mean ε₂ of the transitions between bands is already over 1 at 0.3 eV, the lowest energy that is looked at, so no onset is given. A clear window, in which it stays under 1 just above the plasmon, is looked for only where the plasmon lies under 5 eV.", "At 633 nm, depending on the polarisation, it reflects 67% across c and 70% along c, a contrast of 3 points.", "The absorption of a small sphere of it in water has no strong, clear peak between 0.5 and 5 eV, but rises to 108 μm² per μm³ by 5 eV. The sphere's plasmon needs ε₁ near −3.5 and a small ε₂."]}, "run_times": {"this_property": ["r²SCAN single point with independent-particle optics (19 atoms, 200 k-points, 214 bands, k·p interpolation between the k-points): 3.4 min on 4 vCPUs (AMD EPYC)."]}}